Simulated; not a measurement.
{"formula": "Sr3NiTc2O9", "space_group": "P-3m1", "property": "band gap", "method": {"name": "HSE06, without phonons or spin–orbit coupling", "program": "dft", "known_error": "In our tests on 44 magnetic insulators of 3d metals, HSE06 missed the measured gap, mostly an edge of absorption, by 0.7 eV on average, and was usually too wide."}, "notes": ["Whether the gap is direct is judged in the zone of the magnetic cell, which is twice as large as the crystal's primitive cell and folds its bands.", "An atomic sphere holds only a third to three quarters of a 4d or 5d ion's spin.", "The remaining notes are on the crystal's structure and ground state.", "r²SCAN+U can choose the wrong magnetic order, or give one to a crystal that really has none."], "caution": "Some of these results are doubtful; see the notes after them.", "values": {"band_gap_eV": 1.16, "gap_type": "direct", "least_direct_gap_eV": 1.16, "sizes_of_the_largest_moments_within_atomic_spheres_μB": {"Ni": 1.73, "Tc": 0.99, "O": 0.13}}, "structure": {"cell": {"a": 5.562, "c": 6.836}, "sites": [["Sr", "1a", 0, 0, 0], ["Sr", "2d", "1/3", "2/3", 0.3453], ["Ni", "1b", 0, 0, 0.5], ["Tc", "2d", "1/3", "2/3", 0.8315], ["O", "3e", 0.5, 0, 0], ["O", "6i", 0.1706, 0.8294, 0.6735]], "relaxed_in": "r²SCAN+U (U = 2.4 eV on Ni)", "starting_structure": "a calculated one from the Alexandria database"}, "ground_state": {"method": "r²SCAN+U", "program": "dft", "energy_above_hull_meV_per_atom": 0, "band_gap_eV": 0.0, "magnetic_order": "antiferromagnetic", "kind_of_order_is_decided_in_this_method": false}, "notes_on_the_results": {"notes": ["HSE06's state is the lower of two that were found with the d or f orbitals filled differently, by 9 meV per atom.", "HSE06 can hold up moments and open a false gap in a compound of a 4d or 5d metal that is really a metal, as many ruthenates and molybdates are.", "The structure was relaxed as a metal's, since r²SCAN+U leaves it no gap.", "The remaining notes are on the crystal's structure and ground state.", "The magnetic order is undecided, since the states that were compared may fill their orbitals differently.", "In its magnetic order, a distortion strains the crystal by up to 1.8% and shifts atoms by up to 0.03 Å, which is averaged out in the structure that is given.", "The crystal comes out as a metal with its U, which suits insulators: a U favours moments, and an order of charges or orbitals that would open a gap can be missed."]}, "run_times": {"this_property": ["HSE06 single point with band energies, 3 runs (30 atoms, 48 k-points, spin-polarised): from 3.0 min to 4.2 min (both of those: bands at 5 k-points) on 32 vCPUs (Intel Xeon), summing to 11 min.", "PBEsol+U single point, 6 runs (30 atoms, 8 k-points, spin-polarised): 12 to 46 s each on 4 vCPUs (Intel Xeon), summing to 2.4 min.", "PBEsol+U search for the lowest filling of the orbitals (30 atoms, 8 k-points, spin-polarised, light settings): 11 min on 4 vCPUs (Intel Xeon).", "Together these used 6.7 vCPU-hours."]}}